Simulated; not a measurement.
{"formula": "Fr2CaSnCl6", "space_group": "Fm-3m", "property": "spin–orbit splittings at the band edges", "method": {"name": "r²SCAN with spin–orbit coupling", "program": "dft", "known_error": "In our tests on 11 semiconductors with no atom heavier than tellurium, r²SCAN's split-off energies were typically 5% under the measured ones (in Carrier and Wei, arXiv:cond-mat/0403409), while its gaps are usually too narrow, and its spin splittings have had only one test against measurement (Sakano et al., arXiv:1205.3005)."}, "notes": ["The bands, and so the gap, were made self-consistent with spin–orbit coupling, with no atom moved.", "The crystal has an inversion, which with time reversal keeps every level twofold, so no band's spins are split.", "The remaining notes are on the crystal's structure and ground state.", "Nearly all the compounds of Fr from which the hull is built are copies of like elements' compounds, so a missing competing phase is likelier than usual.", "The gap of a halide in r²SCAN+rVV10 is typically 25 to 35% too narrow, by our tests.", "With spin–orbit coupling a gap in r²SCAN+rVV10 is usually too narrow, so it needn't be nearer the real one than the gap without."], "caution": "Some of these results are doubtful; see the notes after them.", "values": {"r²SCAN_gap_without_the_coupling_eV": 3.94, "r²SCAN_gap_with_the_coupling_eV": 3.83, "valence_top_at": "L", "conduction_bottom_at": "L", "valence_spin_splitting_meV": 0, "valence_spin_splitting_coefficient_α_eV_Å": 0, "conduction_spin_splitting_meV": 0, "conduction_spin_splitting_coefficient_α_eV_Å": 0}, "structure": {"cell": {"a": 10.956}, "sites": [["Fr", "8c", 0.25, 0.25, 0.25], ["Ca", "4a", 0, 0, 0], ["Sn", "4b", 0.5, 0.5, 0.5], ["Cl", "24e", 0.2455, 0, 0]], "relaxed_in": "r²SCAN+rVV10", "starting_structure": "a guess, made by putting other elements into another crystal's structure, with its cell estimated from like compounds, by learned potentials and a fit to DFT's volumes"}, "ground_state": {"method": "r²SCAN+rVV10", "program": "dft", "energy_above_hull_meV_per_atom": 21, "magnetic_order": "none"}, "notes_on_the_results": {"notes": ["Without the coupling, the conduction edge at L has three levels within 410 meV. With it, the second pair of levels there lies 455 meV higher than the first, and the third 636 meV higher. The closest fit to one threefold level has a split-off energy of 393 meV. That doesn't count as a value, since levels so far apart may be unrelated, and fit by chance.", "Without the coupling, the valence edge isn't a threefold level that lies clear of the other bands, so it gets no split-off energy."]}, "run_times": {"this_property": ["r²SCAN single point, 2 runs (10 atoms): 7 s (3×3×3 k-mesh) and 11 s (5×5×5 k-mesh) on 4 vCPUs (Intel Xeon).", "r²SCAN single point with band energies, 2 runs (10 atoms, 3×3×3 k-mesh): 8 s (bands at 3 k-points) and 15 s (bands at 21 k-points) on 4 vCPUs (Intel Xeon).", "r²SCAN+SOC single point with band energies (10 atoms, 3×3×3 k-mesh, with a search for the band edges over many further k-points): 87 s on 16 vCPUs (Intel Xeon).", "Together these used 26 vCPU-minutes."]}}